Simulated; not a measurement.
{"formula": "Ti3CuC", "space_group": "Pm-3m", "property": "relaxed structure and formation energy", "method": {"name": "r²SCAN", "program": "dft", "known_error": "On alloys and other crystals with few anions or none in our tests, it missed measured formation enthalpies by 0.05 eV per atom and volumes by 1.5% on average. Its competing phases and elements may have used any of our builds. Put on one zero, their energies agreed within 0.13 meV per atom in nine of ten, but about one magnetic run in fifty ended in another state."}, "notes": ["A learned potential took the relaxation's first steps, and DFT finished it. No distortion of lower symmetry was looked for, except any that an order of spins or orbitals brings, so the crystal may be unstable against one.", "The hull is built from a list of measured and predicted phases of these elements, in the same method. Most of those were relaxed by a learned potential and then loosely by DFT, which in a few left the potential's cell as it was.", "In our tests the cohesive energies of 22 transition metals missed by 0.4 eV per atom on average, and a compound carries its elements' errors in proportion.", "The states at the Fermi level are averaged over about 0.1 eV.", "The formation energy is relative to ω-Ti (lower in r²SCAN than its usual form), fcc Cu and graphite.", "Our list of phases has no other structure of this formula, so none was compared."], "values": {"formation_energy_eV_per_atom": -0.429, "energy_above_hull_meV_per_atom": 86, "cohesive_energy_eV_per_atom": 5.54, "band_gap_eV": 0.0, "states_at_fermi_level_per_eV_per_atom": 0.44, "unenhanced_sommerfeld_coefficient_mJ_per_K2_per_mol_of_atoms": 1.04, "density_g_per_cm3": 5.2, "volume_Å3_per_atom": 14.01, "magnetic_order": "none", "dimensions_of_bonding": 3, "is_polar": false, "nearest_neighbours_Å": {"Ti–C": 2.06, "Ti–Cu": 2.91}, "neighbours": {"Ti": "2 C at 2.06 Å (180° apart), 8 Ti at 2.91 Å and 4 Cu at 2.91 Å", "Cu": "12 Ti at 2.91 Å [cuboctahedron]", "C": "6 Ti at 2.06 Å [CTi₆ octahedron]"}, "lowest_mixture_of_other_formulas": [{"formula": "Ti3C2", "space_group": "Fddd", "share_of_atoms": 0.5, "formation_energy_eV_per_atom": -0.903, "structure_is_from": "Alexandria"}, {"formula": "Ti2Cu", "space_group": "I4/mmm", "share_of_atoms": 0.3, "formation_energy_eV_per_atom": -0.117, "structure_is_from": "the Materials Project"}, {"formula": "TiCu", "space_group": "P4/nmm", "share_of_atoms": 0.2, "formation_energy_eV_per_atom": -0.143, "structure_is_from": "the Materials Project"}], "energy_above_that_mixture_meV_per_atom": 86}, "structure": {"cell": {"a": 4.122}, "sites": [["Ti", "3c", 0, 0.5, 0.5], ["Cu", "1a", 0, 0, 0], ["C", "1b", 0.5, 0.5, 0.5]], "relaxed_in": "r²SCAN", "before_relaxation": {"source": "a calculated one from the Alexandria database", "space_group": "Pm-3m", "cell": {"a": 4.14}, "sites": [["Ti", "3c", 0, 0.5, 0.5], ["Cu", "1a", 0, 0, 0], ["C", "1b", 0.5, 0.5, 0.5]]}}, "notes_on_the_results": {"notes": ["No lower state came from starting with parallel spins."]}, "run_times": {"relaxation_and_ground_state": ["The learned potential PET-MAD, first guess at the structure, which DFT may not use (5 atoms): 13 s on 4 vCPUs (Intel Xeon).", "r²SCAN single point, 5 runs (5 atoms): from 5 s (500 k-points, light settings) to 7 s (500 k-points, spin-polarised, light settings) on 4 vCPUs (Intel Xeon), summing to 32 s.", "r²SCAN relaxation (5 atoms, 9×9×9 k-mesh, 5 steps): 8 s on 4 vCPUs (Intel Xeon).", "r²SCAN single point with band energies (5 atoms, 686 k-points, bands at 118 k-points): 10 s on 4 vCPUs (Intel Xeon).", "Together these used 4.2 vCPU-minutes."]}}